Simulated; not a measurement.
{"formula": "NH4Al(BH4)4", "space_group": "Fddd", "property": "lattice thermal conductivity", "of": {"temperature_K": 300}, "method": {"name": "the phonons' Boltzmann equation with three-phonon, four-phonon and isotope scattering, and wave-like tunnelling between branches, on forces from r²SCAN+rVV10", "program": "The DFT code, phono3py 4.13 and FourPhonon 1.3, with our own scripts for the force constants", "known_error": "In our tests near 300 K, some in PBEsol, crystals that were too anharmonic for this method or had imaginary modes came out at 0.3 to 4 times the measured value."}, "notes": ["An element's sites are numbered in the order in which the structure lists them.", "Wavevectors q are in the reciprocal axes of the conventional cell.", "The remaining notes are on the crystal's structure and ground state.", "In a crystal of molecules, the gap in r²SCAN+rVV10 was typically 35 to 45% narrower than by G₀W₀ in our tests."], "caution": "Some of these results are doubtful; see the notes after them.", "values": {"conductivity_W_per_m_K": null}, "structure": {"origin_choice": 2, "cell": {"a": 9.834, "b": 11.232, "c": 15.732}, "sites": [["N", "8a", 0.125, 0.125, 0.125], ["H", "32h", 0.0207, 0.0464, 0.7927], ["H", "32h", 0.0132, 0.3405, 0.7987], ["H", "32h", 0.0549, -0.0095, 0.676], ["H", "32h", 0.0655, 0.0716, 0.1628], ["H", "32h", 0.1352, 0.2708, 0.9561], ["Al", "8b", 0.125, 0.125, 0.625], ["B", "32h", 0.0211, 0.3031, 0.9708]], "relaxed_in": "r²SCAN+rVV10", "starting_structure": "a measured one from the Crystallography Open Database"}, "ground_state": {"method": "r²SCAN+rVV10", "program": "dft", "energy_above_hull_meV_per_atom": 6, "magnetic_order": "none"}, "notes_on_the_results": {"notes": ["The conductivity isn't settled, since the calculation gives its phonons a mean width of 50.2% of their frequencies, counting none as over 100%, which is too wide for the method, whose limit is 8%. That width may be the method's error, since the crystal has stiff bonds, with phonons up to 3340 cm⁻¹, and where such bonds swing, as in a molecular ion, this method can overstate four-phonon scattering. Without four-phonon scattering, whose calculated rates are unsure once they are so high, the mean width would be 5.2%. The fitted force constants give no imaginary phonon.", "Much of the heat would pass by tunnelling between modes, which this method overestimates in a crystal of weakly bound layers, chains or molecules. The solution itself came to 2.31 W/(m K), as a mean over directions. That and the figures below may be far off, and count as no values. In our tests, crystals that were too anharmonic mostly came out at 0.4 to 0.9 times their measured conductivities, but CuI at 4 times. The force constants were fitted to the forces in 36 randomly displaced supercells, with Born charges found by perturbation theory with r²SCAN.", "By direction, the solution came to 2.33 W/(m K) along a, 2.19 along b and 2.40 along c. The lowest isn't settled, since much of it is tunnelling between modes, which this method overestimates across weakly bound layers or chains. The middle principal value, 2.33, may be too high, since 94% of it is tunnelling between modes, which this method overestimates across weakly bound chains or molecules.", "The heat capacity is 1.81 MJ/(m³ K). In displacements as large as classical thermal motion's, the cubic forces are 18% of the harmonic ones. The strongest bonds set that figure, which says little of a loosely held atom. Over all the modes, most of which carry little heat, the phonons' widths are on average 50.2% of their frequencies, and would be 5.2% without four-phonon scattering. Four-phonon collisions make 59% of the scattering of those that carry the heat.", "Half of the heat is carried by phonons below 39 cm⁻¹, and nine tenths below 108, in a spectrum that reaches 3340 and whose widest gap runs from 2569 to 3260. Half is carried by free paths of over 3.0 nm, in modes that hold 0.56% of the heat capacity. Half is carried by phonons that are faster than 2.6 km/s, and half by those that live longer than 1.3 ps. These medians follow whichever modes still carry the heat, so more scattering can raise them.", "By frequency, in steps of 20 cm⁻¹ from zero, the shares of the heat are 5, 48, 23, 9, 4, 3, 2 and 1%, with 5% above 160. By branch, counted from the lowest at each wavevector, the first 6 carry 25, 39, 14, 3, 2 and 2%, and the other 150 together 15%.", "These are the 8 modes with the largest shares of the heat on this mesh of 180 wavevectors, each with its number of equivalent wavevectors, its frequency, speed and lifetime, and their joint share: branch 2 at q = (0, 0, 1/3), ×2, 21 cm⁻¹, 2.9 km/s, 5.5 ps, 5.6%; branch 2 at q = (0, 1/3, 1/3), ×4, 33 cm⁻¹, 2.7 km/s, 2.5 ps, 4.9%; branch 3 at q = (0, 0, 1/3), ×2, 36 cm⁻¹, 4.8 km/s, 1.5 ps, 4.0%; branch 2 at q = (1/5, 0, 1/3), ×4, 27 cm⁻¹, 2.6 km/s, 2.7 ps, 4.0%; branch 2 at q = (1/5, 0, 0), ×2, 20 cm⁻¹, 2.8 km/s, 4.0 ps, 3.4%; branch 2 at q = (0, 1/3, 0), ×2, 27 cm⁻¹, 2.6 km/s, 2.7 ps, 3.3%; branch 3 at q = (0, 1/3, 0), ×2, 40 cm⁻¹, 3.8 km/s, 1.1 ps, 2.8%; branch 1 at q = (1/5, 0, 0), ×2, 18 cm⁻¹, 2.7 km/s, 3.5 ps, 2.8%. The modes nearest Γ also stand for the longer waves that the mesh misses, so their shares, and those of the lowest frequencies, depend on the mesh. The four-phonon rates are sampled at random, so the lifetime and share of a mode that is scattered mostly that way can be far off.", "It would be 18% higher without four-phonon scattering, the same with one isotope of each element, and the same by relaxation times. Tunnelling between modes gives 94% of it, or 2.2 W/(m K), which is left out of the shares of the heat above. In grains of 100 nm, whose walls scatter every phonon, it is 2.30 W/(m K), or 100% as much. That includes 2.2 W/(m K) of tunnelling, which was calculated again with the walls' scattering added to the modes' widths. Of the heat in those grains, tunnelling aside, half is carried below 40 cm⁻¹ and nine tenths below 108, and the lowest three branches carry 77%. Tunnelling isn't calculated again for the mean values without four-phonon scattering and with one isotope of each element, but is held at 2.2 W/(m K).", "By the fitted force constants, the lowest optical mode at Γ is 52 cm⁻¹, with 58% of its kinetic energy on B, 31% on H (13% on H1) and 11% on N; and the lowest mode of the waves that double the cell, at the zone-boundary point q = (1, 0, 0), is 37 cm⁻¹, with 40% of its kinetic energy on B, 27% on Al, 20% on H and 14% on N. Under 40 cm⁻¹ the fit can be off by tens of cm⁻¹, and can hide a weak instability. A mode can be low because its atoms are heavy, so these shares needn't show which atom is held most loosely.", "At 300 K its phonons are strongly damped. Heat then also shifts their frequencies, which is left out, and can change the value by a third or more. The widths and the four-phonon share may be too high, and the conductivity too low, since the crystal has stiff bonds, with phonons up to 3340 cm⁻¹, and where such bonds swing, as in a molecular ion, this method can overstate four-phonon scattering. Hydrogen's zero-point motion is large, and its effect on the force constants is left out. In our test, r²SCAN gave LiH 1.5 times its measured conductivity, and NaH 3 times a pressed pellet's.", "In its harmonic spectrum, by frozen waves, a mode at Γ or on the zone's boundary is too soft, beside the calculation's noise, to be sure of its frequency or that it's real.", "The remaining notes are on the crystal's structure and ground state.", "Its volume ends 7% smaller and its cell's b ends 11% shorter than in the measured structure from which it began. The calculation leaves out thermal and zero-point expansion."]}, "run_times": {"this_property": ["Drawing of randomly displaced supercells: 6 s on 4 vCPUs (AMD EPYC).", "r²SCAN+rVV10 single point, 40 runs: from 5 s (208 atoms, 2 k-points) to 29 s (260 atoms, 6 k-points) on 16 vCPUs, summing to 9.8 min.", "r²SCAN DFPT permittivity and Born charges with their ground state (52 atoms, 3×3×3 k-mesh, further k-points of its own for the field's response): 6 s on 16 vCPUs (AMD EPYC).", "phono3py and FourPhonon, phonon Boltzmann transport with three-phonon scattering and randomly sampled four-phonon processes, after a fit of force constants to given forces (52 atoms, 180 three-phonon q-points): 33 min on 16 vCPUs (AMD EPYC).", "Together these used 12 vCPU-hours."]}}